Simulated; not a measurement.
{"formula": "Y2AsSe", "space_group": "I4_1/amd", "property": "electric field gradients and quadrupole couplings", "method": {"name": "r²SCAN", "program": "dft", "known_error": "In our tests on 74 crystals, 83 quadrupole couplings of various elements lay typically 10% from the measured ones, and within 25% four times in five, though small ones can be far off."}, "notes": ["The gradients are for atoms at rest. Vzz is the tensor's principal value of largest size. A coupling is the size of eQVzz/h, for the isotope's tabulated quadrupole moment Q (Stone, IAEA, INDC(NDS)-0833, 2021)."], "caution": "Some of these results are doubtful; see the notes after them.", "structure": {"origin_choice": 2, "cell": {"a": 5.784, "c": 11.619}, "sites": [["Y", "8e", 0, 0.25, 0.1188], ["As", "4a", 0, 0.75, 0.125], ["Se", "4b", 0, 0.25, 0.375]], "relaxed_in": "r²SCAN", "starting_structure": "a guess, made by putting other elements into another crystal's structure, and relaxing or resizing it with learned potentials"}, "values": {"sites": {"Y": {"Vzz_1e21_V_per_m2": -3.96, "asymmetry": 0.86}, "As": {"Vzz_1e21_V_per_m2": -2.38, "asymmetry": 0.0, "Vzz_axis": "along c (towards a neighbouring Y)", "isotope": "75As", "quadrupole_coupling_size_MHz": 17.9, "highest_NQR_line_MHz": 8.94}, "Se": {"Vzz_1e21_V_per_m2": 2.03, "asymmetry": 0.0}}}, "ground_state": {"method": "r²SCAN", "program": "dft", "energy_above_hull_meV_per_atom": 0, "magnetic_order": "none"}, "notes_on_the_results": {"notes": ["By Löwdin's projections, As's p orbital along the axis of Vzz holds 1.37 electrons, and the two across it 1.36 each on average. These counts move charge from anions to cations, so they compare only between sites with like neighbours, and to about 0.03 electron. In our tests an imbalance of under 0.2 electron followed the gradient poorly.", "At Y and Se, a coarser mesh of k-points may change the gradient by up to a quarter, or by 0.04 × 10²¹ V/m² where it is small.", "Where the asymmetry is near 1, Vzz's sign and axis say little."]}, "run_times": {"this_property": ["r²SCAN single point with electric field gradients (8 atoms, 2,025 k-points): 13 s on 16 vCPUs (AMD EPYC).", "r²SCAN single point with electric field gradients (8 atoms, 972 k-points): 20 s on 4 vCPUs (AMD EPYC).", "r²SCAN single point (8 atoms, 432 k-points): 14 s on 4 vCPUs (AMD EPYC).", "Together these used 5.7 vCPU-minutes."]}}